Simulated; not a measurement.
{"material": "amorphous SiO₂/largely crystalline HfO₂ with an oxide layer of 75% Dy and 25% Al", "family": "dipole layers between amorphous silica and largely crystalline hafnia", "design": {"dopant": "Dy", "codopant": "Al", "share": 25}, "added_cations_1e14_per_cm2": {"Al": 1.81, "Dy": 5.44}, "method": "Learned potentials made this structure. NEP89 quenched the two films, and PET-MAD relaxed them, and then, with every mass set to 25 u, melted the middle of the stack at 5000 K, held it at 3200 K for 4.5 ps, cooled it to 1400 K in 9 ps and then to 100 K, and relaxed it. r²SCAN in our DFT code at 500 eV (PAW, Γ point, dipole correction) then relaxed it for up to 12 steps, towards 0.12 eV/Å. Atoms tagged 0 stayed where the potentials put them, and those tagged 2 moved as one body. The undoped stacks' and crystalline oxides' values were calculated beforehand in our DFT code, with the same PAW files. A threshold shift is the vacuum step of a blank, which is the same stack with a layer of HfO₂, less this stack's. The learned potential is poor for open 4f shells, so it melted Y in place of Dy, and only the DFT relaxation tells the two apart. There Dy is trivalent, with its 4f electrons held in the core, so their levels are left out of the gap.", "check_against_measurements": "This method missed its check: for six elements, differences between mean shifts were 0.32 V off, where 0.25 was allowed and predicting no change gives 0.44. That supports a large change's direction, and not its size. The other quantities are unchecked. Measured with Al alone, in other stacks: +40 mV for each 10¹⁴/cm² (Suarez-Segovia et al., IEEE Electron Device Letters), and +0.12 V for 0.56 nm of its oxide (Zheng et al., IEEE Transactions on Electron Devices, 2022). Measured with Dy alone, in other stacks: about −0.25 V from a 1 nm cap, of which an unknown share reached the interface (Van Elshocht et al., Journal of Vacuum Science and Technology B 27, 209, 2009).", "limits": "There is no silicon channel, gate metal or fixed charge, and the layer was put at the interface by hand. The potentials have no explicit long-range electrostatics. PET-MAD's energies favour large dipoles more than r²SCAN's do, so it probably exaggerates differences between layers. The slab's free faces can set its gap. The melt's height is fixed by an assumed volume for each oxide, which the added thickness mostly repeats.", "note": "This is one small glass. Its step scatters from glass to glass by 0.6 to 1.2 V, depending on the layer, so only the mean of many is a prediction. A state's shares are as our DFT code divides it among the atoms, and another division would give other shares.", "caution": "Some of these results are doubtful; see the notes after them.", "zero_of_the_shifts": "The blank only adds HfO₂ to HfO₂, which should shift nothing, yet its vacuum step lies 0.26 ± 0.05 V from that of the stack with no layer, for an unknown cause. So the zero of these shifts is unsure by about that much, and those from the blank were mostly more negative than the measured ones.", "threshold_shift_of_all_cells_V": {"mean": -0.287, "standard_error": 0.082, "cells": 128, "mean_from_the_stack_with_no_layer": -0.023}, "r2SCAN": {"vacuum_step_hafnia_less_silica_eV": -0.777, "slab_gap_eV": 4.398, "highest_filled_state_shares": {"Si": 0.01, "O": 0.95, "Hf": 0.03, "Dy": 0.01, "Al": 0.0}, "lowest_empty_state_shares": {"Si": 0.01, "O": 0.44, "Hf": 0.52, "Dy": 0.03, "Al": 0.0}, "threshold_shift_V": -0.184, "largest_force_left_eV_per_angstrom": 0.083, "dopants": {"Al": {"effective_coordination_number": 3.99, "oxygen_bond_angstrom": 1.777, "share_of_its_oxygens_on_Si": 0.5, "share_of_its_oxygens_on_Hf": 0.5}, "Dy": {"effective_coordination_number": 4.26, "oxygen_bond_angstrom": 2.209, "share_of_its_oxygens_on_Si": 0.52, "share_of_its_oxygens_on_Hf": 0.52}}, "Si_O_Si_bridges": 39, "oxygens_on_one_Si": 18, "O_O_bonds": 0}, "structure_from_the_learned_potentials": {"cell_angstrom": [10.5, 10.5, 29.0], "elements": "Si O Si O O Si Si O Si O O O O Si O Si O O O O Si O Si O O Si Si Si O O O O Si O O Si O O O Si O O O Si O Si O O O O O O O Si Si O O O O O O O Si Si Si O Si O O Si O O Hf Hf Hf Hf Hf O O O Hf Hf O Hf Hf O O O O O O Hf O O O O O O Hf Hf O Hf O O O O O O Hf O O O Hf O Hf O Hf Hf O O O O O Hf O Hf O O O O O Hf Hf O Hf Hf O O O O O O O O O O O O O Dy O O O Dy Dy Dy O O Dy O Al O Dy Al", "tags": "11110010100100000000010111100001010100101010001010110011000111111111001122212222211122112112121211111212111212122212112122121212122112212111212211111111111111111111", "positions_angstrom": [[7.912, 5.139, 8.78], [4.065, 2.14, 12.393], [0.64, 1.788, 11.173], [8.763, 0.476, 12.862], [0.617, 8.298, 5.727], [5.634, 7.336, 8.408], [3.54, 2.733, 10.948], [6.863, 6.361, 8.858], [7.455, 0.836, 11.922], [8.092, 10.269, 7.804], [0.619, 5.64, 5.863], [5.312, 8.033, 9.829], [3.835, 1.949, 5.237], [0.667, 4.243, 6.693], [4.625, 6.351, 7.582], [8.202, 0.136, 6.209], [4.425, 3.103, 7.479], [7.179, 9.641, 5.397], [0.771, 4.534, 8.292], [8.822, 2.155, 8.438], [4.677, 1.736, 8.317], [4.262, 4.13, 10.817], [8.435, 2.931, 7.071], [1.648, 8.873, 10.222], [3.702, 2.36, 18.798], [1.678, 7.417, 10.955], [4.049, 8.425, 15.1], [1.352, 7.004, 6.323], [7.817, 1.752, 6.086], [5.42, 7.312, 5.236], [9.778, 3.491, 6.371], [9.632, 8.788, 9.715], [3.579, 0.453, 5.88], [9.438, 4.493, 19.544], [2.006, 3.444, 6.26], [4.578, 7.407, 11.242], [9.753, 10.49, 5.729], [1.272, 7.04, 7.957], [3.148, 6.789, 10.78], [5.799, 8.831, 5.802], [4.276, 8.712, 12.112], [2.869, 7.014, 5.775], [10.272, 1.236, 14.907], [7.788, 0.97, 8.852], [6.238, 1.427, 8.641], [0.658, 9.84, 6.225], [8.042, 4.566, 10.251], [2.009, 0.063, 5.67], [9.254, 6.017, 8.436], [0.725, 9.852, 7.834], [5.205, 7.415, 14.496], [6.279, 0.005, 12.637], [3.978, 0.544, 7.458], [3.627, 3.347, 6.083], [1.058, 8.098, 13.98], [0.379, 0.689, 10.007], [5.976, 8.555, 7.395], [4.214, 4.76, 5.484], [7.401, 4.099, 7.594], [0.421, 7.03, 14.991], [7.797, 0.265, 10.366], [3.952, 1.695, 9.75], [7.822, 4.05, 14.725], [0.341, 6.004, 8.812], [10.245, 0.399, 13.548], [9.884, 2.72, 11.454], [0.442, 9.662, 9.432], [7.868, 4.364, 13.095], [4.566, 9.791, 5.319], [4.319, 6.324, 5.979], [7.098, 2.382, 11.701], [0.606, 6.334, 10.351], [6.864, 4.466, 22.232], [9.451, 2.713, 23.331], [4.201, 9.715, 23.324], [2.681, 4.338, 18.552], [9.453, 9.712, 23.328], [8.304, 0.966, 23.756], [5.455, 6.214, 21.748], [2.733, 6.215, 21.944], [1.617, 4.466, 22.235], [5.481, 2.871, 19.622], [8.047, 7.996, 15.944], [10.337, 2.775, 19.608], [9.45, 6.211, 23.33], [5.495, 4.468, 23.707], [9.095, 9.788, 18.014], [1.388, 4.393, 20.159], [0.244, 7.968, 23.697], [1.255, 10.423, 17.829], [1.257, 7.516, 12.503], [1.617, 7.966, 22.227], [2.666, 1.802, 16.099], [8.303, 4.466, 23.759], [3.687, 10.166, 18.804], [0.244, 4.461, 23.705], [9.341, 7.94, 19.702], [9.166, 0.996, 20.002], [0.753, 1.508, 16.588], [9.224, 6.307, 15.763], [6.602, 9.711, 18.077], [6.866, 7.96, 22.229], [6.358, 6.558, 17.781], [2.73, 2.718, 21.947], [6.734, 7.914, 20.052], [9.479, 2.02, 17.719], [7.207, 5.51, 15.336], [0.206, 2.708, 21.749], [5.355, 9.508, 19.634], [7.985, 6.212, 21.937], [6.675, 4.455, 20.09], [5.452, 2.724, 21.748], [6.868, 0.966, 22.229], [2.73, 9.716, 21.936], [10.403, 9.771, 19.631], [5.493, 0.967, 23.696], [7.873, 0.939, 18.398], [5.566, 6.159, 19.615], [8.304, 7.958, 23.756], [9.411, 6.504, 17.682], [7.98, 2.717, 21.942], [3.054, 7.969, 23.754], [6.402, 0.968, 20.069], [4.201, 2.717, 23.334], [1.313, 8.183, 19.994], [1.615, 0.965, 22.23], [1.377, 0.954, 20.12], [3.054, 0.964, 23.755], [4.176, 4.668, 19.818], [0.203, 9.717, 21.743], [5.495, 7.966, 23.7], [7.956, 8.044, 18.119], [5.301, 5.949, 15.986], [3.053, 4.469, 23.764], [4.202, 6.216, 23.333], [0.007, 6.171, 19.528], [5.453, 9.711, 21.741], [8.046, 8.03, 12.54], [4.251, 7.723, 19.472], [6.371, 2.33, 17.874], [0.21, 6.211, 21.75], [4.256, 4.621, 17.184], [0.244, 0.96, 23.703], [7.977, 9.713, 21.947], [4.747, 4.515, 14.672], [1.654, 6.086, 18.221], [6.831, 2.835, 15.04], [3.852, 7.604, 16.491], [0.052, 9.362, 13.941], [6.982, 8.803, 14.102], [1.916, 2.719, 10.912], [1.319, 2.798, 18.139], [2.556, 8.658, 14.441], [4.028, 0.081, 12.972], [2.587, 8.208, 18.222], [4.801, 2.714, 16.113], [9.315, 4.31, 15.325], [5.623, 6.358, 11.823], [5.489, 4.283, 12.563], [4.768, 9.873, 14.952], [2.544, 1.006, 18.763], [0.942, 0.879, 12.536], [7.84, 8.125, 10.55], [8.42, 3.571, 11.616]]}, "structure_after_r2SCAN": {"cell_angstrom": [10.5, 10.5, 29.0], "elements": "Si O Si O O Si Si O Si O O O O Si O Si O O O O Si O Si O O Si Si Si O O O O Si O O Si O O O Si O O O Si O Si O O O O O O O Si Si O O O O O O O Si Si Si O Si O O Si O O Hf Hf Hf Hf Hf O O O Hf Hf O Hf Hf O O O O O O Hf O O O O O O Hf Hf O Hf O O O O O O Hf O O O Hf O Hf O Hf Hf O O O O O Hf O Hf O O O O O Hf Hf O Hf Hf O O O O O O O O O O O O O Dy O O O Dy Dy Dy O O Dy O Al O Dy Al", "tags": "11110010100100000000010111100001010100101010001010110011000111111111001122212222211122112112121211111212111212122212112122121212122112212111212211111111111111111111", "positions_angstrom": [[7.938, 5.177, 8.738], [4.128, 2.394, 12.369], [0.739, 1.913, 11.079], [8.816, 0.626, 12.835], [0.617, 8.298, 5.727], [5.634, 7.336, 8.408], [3.624, 2.894, 10.881], [6.863, 6.361, 8.858], [7.518, 0.985, 11.886], [8.092, 10.269, 7.804], [0.619, 5.64, 5.863], [5.314, 8.091, 9.789], [3.835, 1.949, 5.237], [0.667, 4.243, 6.693], [4.625, 6.351, 7.582], [8.202, 0.136, 6.209], [4.425, 3.103, 7.479], [7.179, 9.641, 5.397], [0.771, 4.534, 8.292], [8.822, 2.155, 8.438], [4.677, 1.736, 8.317], [4.401, 4.249, 10.664], [8.435, 2.931, 7.071], [1.66, 8.913, 10.188], [3.788, 2.879, 18.679], [1.682, 7.47, 10.94], [4.106, 8.714, 14.994], [1.352, 7.004, 6.323], [7.817, 1.752, 6.086], [5.42, 7.312, 5.236], [9.778, 3.491, 6.371], [9.636, 8.891, 9.766], [3.579, 0.453, 5.88], [9.548, 4.97, 19.456], [2.006, 3.444, 6.26], [4.587, 7.536, 11.22], [9.753, 10.49, 5.729], [1.272, 7.04, 7.957], [3.166, 6.86, 10.809], [5.799, 8.831, 5.802], [4.289, 8.894, 12.0], [2.869, 7.014, 5.775], [10.38, 1.492, 14.772], [7.788, 0.97, 8.852], [6.238, 1.427, 8.641], [0.658, 9.84, 6.225], [8.123, 4.654, 10.216], [2.009, 0.063, 5.67], [9.272, 6.056, 8.37], [0.725, 9.852, 7.834], [5.299, 7.745, 14.396], [6.3, 0.223, 12.588], [3.978, 0.544, 7.458], [3.627, 3.347, 6.083], [1.123, 8.294, 13.921], [0.472, 0.786, 9.94], [5.976, 8.555, 7.395], [4.214, 4.76, 5.484], [7.401, 4.099, 7.594], [0.522, 7.273, 14.992], [7.821, 0.322, 10.372], [3.996, 1.73, 9.779], [7.939, 4.324, 14.652], [0.346, 6.011, 8.806], [10.331, 0.582, 13.466], [9.974, 2.825, 11.382], [0.457, 9.729, 9.433], [8.003, 4.574, 13.013], [4.566, 9.791, 5.319], [4.319, 6.324, 5.979], [7.205, 2.535, 11.659], [0.622, 6.364, 10.342], [6.972, 4.988, 22.067], [9.56, 3.234, 23.165], [4.309, 10.237, 23.158], [2.751, 4.837, 18.376], [9.562, 10.234, 23.163], [8.413, 1.488, 23.591], [5.563, 6.735, 21.582], [2.841, 6.736, 21.778], [1.726, 4.987, 22.069], [5.571, 3.401, 19.466], [8.163, 8.345, 15.838], [10.447, 3.26, 19.466], [9.559, 6.733, 23.164], [5.603, 4.99, 23.542], [9.164, 10.268, 17.856], [1.502, 4.891, 19.996], [0.353, 8.489, 23.531], [1.29, 10.87, 17.71], [1.252, 7.61, 12.482], [1.726, 8.488, 22.061], [2.75, 2.117, 16.117], [8.411, 4.987, 23.593], [3.784, 10.694, 18.606], [0.352, 4.983, 23.539], [9.46, 8.439, 19.541], [9.266, 1.485, 19.847], [0.784, 1.941, 16.46], [9.288, 6.61, 15.716], [6.678, 10.198, 17.898], [6.975, 8.482, 22.063], [6.423, 6.999, 17.612], [2.838, 3.239, 21.781], [6.841, 8.434, 19.873], [9.558, 2.492, 17.567], [7.316, 5.794, 15.233], [0.314, 3.229, 21.583], [5.438, 10.036, 19.462], [8.093, 6.733, 21.771], [6.764, 4.98, 19.926], [5.56, 3.245, 21.582], [6.976, 1.487, 22.063], [2.838, 10.238, 21.77], [10.507, 10.271, 19.471], [5.602, 1.489, 23.53], [7.954, 1.423, 18.25], [5.652, 6.682, 19.462], [8.412, 8.48, 23.591], [9.45, 6.893, 17.612], [8.088, 3.239, 21.776], [3.162, 8.491, 23.588], [6.504, 1.477, 19.905], [4.309, 3.239, 23.168], [1.426, 8.685, 19.851], [1.723, 1.487, 22.064], [1.5, 1.488, 19.937], [3.162, 1.486, 23.589], [4.268, 5.208, 19.612], [0.311, 10.238, 21.578], [5.603, 8.488, 23.534], [8.056, 8.516, 17.985], [5.403, 6.271, 15.848], [3.162, 4.99, 23.598], [4.311, 6.738, 23.167], [0.114, 6.656, 19.392], [5.562, 10.233, 21.575], [8.063, 8.219, 12.536], [4.349, 8.262, 19.309], [6.446, 2.822, 17.728], [0.318, 6.732, 21.584], [4.306, 4.994, 16.994], [0.352, 1.482, 23.537], [8.085, 10.234, 21.781], [4.878, 4.803, 14.532], [1.738, 6.599, 18.076], [6.942, 3.105, 14.945], [3.902, 7.909, 16.379], [0.111, 9.551, 13.872], [7.063, 9.122, 14.064], [1.997, 2.874, 10.824], [1.391, 3.3, 17.952], [2.62, 8.899, 14.303], [4.067, 0.289, 12.844], [2.68, 8.724, 18.076], [4.869, 3.065, 16.007], [9.422, 4.598, 15.275], [5.664, 6.524, 11.812], [5.606, 4.431, 12.467], [4.774, 10.179, 14.837], [2.637, 1.533, 18.521], [1.038, 1.01, 12.443], [7.828, 8.199, 10.554], [8.538, 3.704, 11.585]]}, "notes_on_the_results": {"known_limit": "Where our DFT code holds a lanthanide's 4f shell in the core, it uses pslibrary's PAW files with an added f projector. That projector was set by agreement with VASP, so a repeat in VASP isn't wholly independent. "}, "run_times": ["melt and quench of 2 cells with the learned potential PET-MAD, 64 runs (164 atoms): 2,226 to 5,604 s each on 4 vCPUs (AMD EPYC, Intel Xeon).", "r²SCAN relaxation in our DFT code, 128 runs (164 atoms): 126 to 999 s each on 16 vCPUs (AMD EPYC, Intel Xeon).", "HSE06 single point in our DFT code, 4 runs (164 atoms): 630 to 1,630 s each on 16 vCPUs (AMD EPYC, Intel Xeon)."]}